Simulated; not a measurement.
{"formula": "Ca4SiP4", "space_group": "P-43n", "property": "Bader charges", "method": {"name": "r²SCAN, with Bader's analysis of the density", "program": "our DFT code", "known_error": "In our tests on over 100 crystals, our DFT code's and VASP's mean charges of an element differed by 0.01 e in the median, and by about 0.3 e at most, in perchlorates, where our DFT code's match a calculation with all the electrons."}, "notes": ["A Bader charge is not an oxidation state: in a salt it's usually smaller, and in an alloy it also counts how the atoms share the space.", "Our own script averages the atoms' charges, and gives any maximum of the density on a bond between two like atoms of a non-metal or metalloid to those atoms.", "The remaining notes are on the crystal's structure and ground state.", "The gap in r²SCAN is typically 20 to 30% too narrow, by our tests."], "structure": {"cell": {"a": 11.858}, "sites": [["Ca", "8e", 0.1457, 0.1457, 0.1457], ["Ca", "24i", 0.0956, 0.3548, 0.8663], ["Si", "2a", 0, 0, 0], ["Si", "6c", 0.25, 0.5, 0], ["P", "8e", 0.3905, 0.3905, 0.3905], ["P", "24i", 0.1076, 0.3537, 0.6179]], "relaxed_in": "r²SCAN", "starting_structure": "a calculated one from the Materials Project"}, "values": {"mean_charges_e": {"Ca": 1.45, "Si": 1.9, "P": -1.93}, "mean_basin_volumes_Å3": {"Ca": 14.2, "Si": 8.3, "P": 35.8}}, "ground_state": {"method": "r²SCAN", "program": "our DFT code", "energy_above_hull_meV_per_atom": 0, "magnetic_order": "none"}, "run_times": {"this_property": ["Our DFT code, r²SCAN single point with Bader charges (72 atoms, 32 k-points): 48 s on 16 vCPUs (AMD EPYC)."]}}